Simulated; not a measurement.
{"material": "amorphous Lu₀.₉Al₀.₁O₁.₅ on monolayer MoS₂", "family": "amorphous insulators on monolayer channels", "design": {"channel": "MoS2", "host": "Lu", "guest": "Al", "share": 0.1, "nitrogen": 0}, "what": "one periodic stack of partly crystallised Lu₀.₉Al₀.₁O₁.₅ and monolayer MoS₂, with two interfaces", "formula": "Al4Lu40Mo12H8O70S24", "method": "A stack is periodic, with one perfect trigonal prismatic sheet of 12 formula units between the two faces of a film of the insulator. The film was melted and quenched alone by the learned potential PET-MAD, with every mass set to 25 u, and four hydrogens on each face, which extra anions balance (two H₂O in an oxide). Restraints kept it within 21 Å, the anions apart, and each hydrogen on an anion near its face. That potential, with D3's dispersion, laid the sheet on the film and set the stack's height. Then r²SCAN+rVV10 relaxed its atoms for up to about eight steps at Γ, and r²SCAN at one other k-point lined up the sheet and the film's middle by the potentials at their atoms. The insulator's edges are medians over 6 cells of the glass alone, which PET-MAD quenched and r²SCAN relaxed. They are from PBE0 with 1/ε∞ of exact exchange, in one snapshot of PET-MAD's zero-point and 300 K vibrations. The sheet is cut from the 2H crystal, as r²SCAN+rVV10 relaxes that. Its edges are the free sheet's in HSE06, each moved as spin–orbit coupling moves r²SCAN's. The code is our DFT code, but for the crystal, the spin–orbit shifts and the glass's ε∞, which are VASP's.", "check_against_measurements": {"summary": "This method failed its check, against 20 barriers for holes by photoemission on MoS₂ and WS₂ of one or more layers. A change of insulator was 1.31 eV off (root mean square), where 0.5 was allowed and predicting no change gives 1.28. The values were 1.0 eV off, and the worst, one each of TiO₂ and ZnO, 2.5 eV. Three changes of channel on silica were 0.95 eV off, against 0.57. Six conduction edges by internal photoemission were from 0.4 eV too low to 1.4 eV too high. These figures are from before hydrogen was tethered to the anions in the melt. The channel's gap, which the barrier for electrons subtracts, is unchecked, as are the density, the permittivity and the bonds.", "properties": {}}, "caveats": ["The barriers rest on the dipoles of the film's faces, which the potential and the assumed amount of hydrogen set, and the standard errors leave that out. The potential feels no long-range field, and nothing keeps a film unpolarised. So a stack's barriers are for the film's middle, between faces whose own can differ by 2 eV. An insulator that is grown on a sheet may meet it quite differently, and its screening of the sheet's gap isn't included.", "A stack has a gap if r²SCAN gives it over 0.3 eV at its one k-point. The others are averaged in, and the mean is unsound if they are the majority.", "By our own rule, a cell is partly crystallised if its cations' strongest Bragg peak is over half a perfect crystal's. Glassy ones have 0.15 to 0.4 of it, and some lie between.", "The hybrid's gaps of these glasses can miss those of real films by about 2 eV either way. Silica's is 9.9 eV against a measured 8.9 (Afanas'ev and Stesmans, 2000).", "The quick quench leaves defects in some films, such as molecules of water, or silicon with under four anions."], "this_stack": {"electron_barrier_ev": 3.347, "hole_barrier_ev": 0.288, "r2scan_gap_at_one_k_point_ev": 1.279}, "mean_of_all_stacks": {"electron_barrier_ev": 3.189, "hole_barrier_ev": 0.446, "percent_with_a_gap": 100.0}, "partly_crystallised": true, "strongest_bragg_peak_of_the_cations": 0.573, "closest_pair_across_without_hydrogen": {"atoms": "S–O", "angstrom": 3.03}, "hydrogens_on_no_anion": 0, "oxygens_with_two_or_more_hydrogens": 0, "quench_ps": 15.3, "structure_from_learned_potential": {"lattice_angstrom": [[11.0, 0.0, 0.0], [-5.5, 9.526, 0.0], [0.0, 0.0, 24.497]], "sites_fractional": [["Mo", 0.1541, 0.6796, 0.0635], ["S", 0.8194, 0.3428, 0.9979], ["S", 0.8174, 0.3442, 0.1257], ["Mo", 0.3204, 0.0109, 0.0622], ["S", 0.9885, 0.6783, 0.9986], ["S", 0.9833, 0.6749, 0.1249], ["Mo", 0.1524, 0.1778, 0.0614], ["S", 0.82, 0.8453, 0.9981], ["S", 0.819, 0.8448, 0.1253], ["Mo", 0.321, 0.5112, 0.063], ["S", 0.9851, 0.1782, 0.9984], ["S", 0.9836, 0.1771, 0.1242], ["Mo", 0.4855, 0.8442, 0.0627], ["S", 0.1523, 0.512, 0.0025], ["S", 0.1534, 0.5108, 0.1266], ["Mo", 0.4841, 0.3423, 0.0606], ["S", 0.1538, 0.0107, 0.9981], ["S", 0.1541, 0.0128, 0.1252], ["Mo", 0.6523, 0.6793, 0.0611], ["S", 0.3177, 0.3451, 0.9978], ["S", 0.3199, 0.3432, 0.1254], ["Mo", 0.8179, 0.0104, 0.0616], ["S", 0.4848, 0.6782, 0.9986], ["S", 0.4878, 0.6787, 0.126], ["Mo", 0.6527, 0.1777, 0.0619], ["S", 0.3193, 0.8434, 0.9992], ["S", 0.3203, 0.8465, 0.1267], ["Mo", 0.8192, 0.5092, 0.0608], ["S", 0.4858, 0.1758, 0.9981], ["S", 0.4872, 0.1794, 0.1252], ["Mo", 0.9863, 0.8446, 0.0618], ["S", 0.6523, 0.5112, 0.9974], ["S", 0.6511, 0.5109, 0.1219], ["Mo", 0.9835, 0.3435, 0.0627], ["S", 0.6513, 0.0099, 0.9986], ["S", 0.6529, 0.0119, 0.1258], ["O", 0.44, 0.3695, 0.5117], ["Lu", 0.3532, 0.4596, 0.3737], ["O", 0.3838, 0.7656, 0.7062], ["Lu", 0.7131, 0.8171, 0.3641], ["O", 0.5649, 0.6197, 0.3969], ["O", 0.1078, 0.4737, 0.6733], ["O", 0.9974, 0.1634, 0.7073], ["O", 0.6885, 0.4841, 0.2429], ["O", 0.8868, 0.258, 0.4234], ["O", 0.2111, 0.3915, 0.5583], ["O", 0.714, 0.1936, 0.2635], ["Lu", 0.448, 0.4914, 0.5822], ["Lu", 0.0384, 0.9595, 0.6918], ["O", 0.2105, 0.4814, 0.7803], ["O", 0.9011, 0.6699, 0.7], ["O", 0.5584, 0.881, 0.3648], ["Lu", 0.9119, 0.9044, 0.4908], ["O", 0.1459, 0.1184, 0.8715], ["Lu", 0.1096, 0.2811, 0.6326], ["O", 0.5917, 0.9566, 0.6203], ["O", 0.043, 0.8255, 0.2349], ["Lu", 0.9764, 0.9622, 0.2803], ["O", 0.0523, 0.1665, 0.2404], ["O", 0.4054, 0.0967, 0.2835], ["O", 0.7388, 0.9985, 0.7525], ["Lu", 0.7137, 0.4972, 0.6555], ["Lu", 0.2336, 0.5887, 0.5208], ["O", 0.144, 0.7106, 0.5649], ["O", 0.5158, 0.6183, 0.7559], ["O", 0.7327, 0.8571, 0.5386], ["Lu", 0.2967, 0.9169, 0.4752], ["O", 0.8502, 0.6881, 0.4516], ["Lu", 0.9454, 0.716, 0.786], ["O", 0.3593, 0.8073, 0.2692], ["O", 0.2823, 0.6245, 0.3704], ["Lu", 0.8954, 0.2376, 0.5192], ["O", 0.4278, 0.8368, 0.825], ["Al", 0.3901, 0.7947, 0.395], ["O", 0.3656, 0.3189, 0.825], ["O", 0.7716, 0.2592, 0.7171], ["Lu", 0.1519, 0.9298, 0.5772], ["O", 0.8562, 0.044, 0.3179], ["O", 0.0041, 0.4546, 0.5025], ["O", 0.1314, 0.9604, 0.4874], ["O", 0.1316, 0.9876, 0.3362], ["Lu", 0.0227, 0.796, 0.3917], ["O", 0.2246, 0.2327, 0.4018], ["O", 0.951, 0.9265, 0.7733], ["O", 0.6534, 0.6286, 0.617], ["O", 0.4202, 0.6723, 0.5687], ["O", 0.001, 0.1343, 0.4882], ["Lu", 0.5495, 0.4704, 0.7925], ["O", 0.5799, 0.3622, 0.7274], ["Lu", 0.3536, 0.1358, 0.3744], ["Lu", 0.5523, 0.0051, 0.2977], ["Lu", 0.8978, 0.5932, 0.2797], ["Lu", 0.9972, 0.1583, 0.3916], ["O", 0.4778, 0.0992, 0.6876], ["Lu", 0.1859, 0.3338, 0.8462], ["Lu", 0.6067, 0.3043, 0.2962], ["O", 0.3382, 0.3995, 0.66], ["O", 0.7081, 0.3897, 0.4773], ["O", 0.3091, 0.9046, 0.3841], ["Lu", 0.3225, 0.5511, 0.7082], ["O", 0.083, 0.692, 0.329], ["Lu", 0.7792, 0.0746, 0.6655], ["Lu", 0.2679, 0.071, 0.8136], ["Lu", 0.2176, 0.6794, 0.8233], ["O", 0.4025, 0.7959, 0.4691], ["O", 0.9073, 0.2079, 0.6023], ["O", 0.5086, 0.1332, 0.7999], ["O", 0.0043, 0.4809, 0.251], ["O", 0.4383, 0.1343, 0.4554], ["O", 0.3418, 0.4911, 0.2846], ["Lu", 0.3708, 0.2193, 0.6713], ["O", 0.5328, 0.3361, 0.6099], ["O", 0.8646, 0.5084, 0.601], ["O", 0.2301, 0.1051, 0.7352], ["O", 0.9811, 0.2191, 0.8118], ["Lu", 0.9298, 0.5987, 0.5177], ["Lu", 0.5463, 0.8228, 0.7663], ["O", 0.8491, 0.9204, 0.6492], ["Lu", 0.3935, 0.9124, 0.6471], ["Lu", 0.6727, 0.5054, 0.4119], ["O", 0.1527, 0.8407, 0.8196], ["O", 0.2053, 0.5255, 0.8836], ["O", 0.2246, 0.4524, 0.45], ["Lu", 0.985, 0.3727, 0.7509], ["O", 0.5732, 0.1503, 0.3592], ["O", 0.0724, 0.3615, 0.3404], ["O", 0.8498, 0.7568, 0.3207], ["Al", 0.6006, 0.2101, 0.7361], ["Lu", 0.5623, 0.8877, 0.539], ["O", 0.8972, 0.9338, 0.4083], ["O", 0.1667, 0.8625, 0.6577], ["O", 0.1008, 0.6914, 0.4484], ["Lu", 0.9303, 0.2645, 0.2721], ["Lu", 0.6764, 0.2082, 0.4313], ["O", 0.008, 0.5609, 0.783], ["Lu", 0.2113, 0.5899, 0.2875], ["Lu", 0.0626, 0.4861, 0.4113], ["Al", 0.782, 0.7966, 0.5978], ["O", 0.1725, 0.1123, 0.6204], ["Lu", 0.5322, 0.2423, 0.5326], ["Lu", 0.2266, 0.2763, 0.4883], ["O", 0.9281, 0.792, 0.5661], ["O", 0.7496, 0.5944, 0.8342], ["O", 0.4903, 0.356, 0.358], ["Al", 0.9162, 0.068, 0.7706], ["Lu", 0.0469, 0.6306, 0.6478], ["O", 0.3741, 0.0039, 0.5612], ["O", 0.786, 0.4605, 0.3497], ["O", 0.6673, 0.1131, 0.5086], ["Lu", 0.2316, 0.8915, 0.287], ["H", 0.4126, 0.4993, 0.2596], ["H", 0.6666, 0.4882, 0.205], ["H", 0.0462, 0.8216, 0.1956], ["H", 0.1307, 0.2148, 0.2161], ["H", 0.7571, 0.5856, 0.8729], ["H", 0.2088, 0.5418, 0.9224], ["H", 0.0571, 0.0447, 0.8844], ["H", 0.5039, 0.0459, 0.8123]]}, "structure_after_r2scan": {"lattice_angstrom": [[11.0, 0.0, 0.0], [-5.5, 9.526, 0.0], [0.0, 0.0, 24.497]], "sites_fractional": [["Mo", 0.0862, 0.6695, 0.0539], ["S", 0.7527, 0.3358, 0.9893], ["S", 0.7521, 0.3354, 0.1173], ["Mo", 0.2527, 0.0029, 0.053], ["S", 0.9199, 0.6695, 0.9898], ["S", 0.9179, 0.6679, 0.1172], ["Mo", 0.0852, 0.1694, 0.0528], ["S", 0.7532, 0.8364, 0.9894], ["S", 0.7523, 0.8363, 0.1173], ["Mo", 0.2524, 0.5034, 0.0533], ["S", 0.9188, 0.1699, 0.9892], ["S", 0.9186, 0.1696, 0.1168], ["Mo", 0.4197, 0.8367, 0.0535], ["S", 0.0842, 0.503, 0.9905], ["S", 0.0863, 0.5026, 0.1177], ["Mo", 0.4187, 0.3354, 0.0522], ["S", 0.0847, 0.0014, 0.9897], ["S", 0.0863, 0.0038, 0.1167], ["Mo", 0.5862, 0.6697, 0.0531], ["S", 0.2516, 0.3368, 0.9888], ["S", 0.2527, 0.3359, 0.1164], ["Mo", 0.7524, 0.0029, 0.0532], ["S", 0.42, 0.6708, 0.9898], ["S", 0.4197, 0.6697, 0.1172], ["Mo", 0.5859, 0.1694, 0.0531], ["S", 0.2526, 0.8354, 0.9896], ["S", 0.2535, 0.8372, 0.1174], ["Mo", 0.7523, 0.5018, 0.0531], ["S", 0.419, 0.1685, 0.9888], ["S", 0.4193, 0.17, 0.1167], ["Mo", 0.9189, 0.8359, 0.0536], ["S", 0.5865, 0.5031, 0.989], ["S", 0.5844, 0.5017, 0.116], ["Mo", 0.9188, 0.3362, 0.0535], ["S", 0.5857, 0.0026, 0.9894], ["S", 0.5864, 0.0035, 0.1173], ["O", 0.4638, 0.3729, 0.5127], ["Lu", 0.3694, 0.4586, 0.3755], ["O", 0.3884, 0.768, 0.7229], ["Lu", 0.7253, 0.8133, 0.3632], ["O", 0.5829, 0.6188, 0.3992], ["O", 0.1351, 0.4727, 0.6729], ["O", 0.0186, 0.1712, 0.7115], ["O", 0.7074, 0.4742, 0.2375], ["O", 0.9029, 0.2524, 0.4276], ["O", 0.2338, 0.3912, 0.5609], ["O", 0.7251, 0.1913, 0.2646], ["Lu", 0.4676, 0.4927, 0.5837], ["Lu", 0.0555, 0.9599, 0.6947], ["O", 0.2367, 0.4792, 0.7784], ["O", 0.917, 0.6947, 0.7021], ["O", 0.5729, 0.8813, 0.3682], ["Lu", 0.9263, 0.898, 0.4923], ["O", 0.1679, 0.127, 0.8725], ["Lu", 0.1297, 0.2811, 0.6343], ["O", 0.6049, 0.9467, 0.6295], ["O", 0.0661, 0.8333, 0.2339], ["Lu", 0.9925, 0.9663, 0.2825], ["O", 0.0436, 0.1583, 0.2323], ["O", 0.4192, 0.097, 0.2875], ["O", 0.7643, 0.0057, 0.7581], ["Lu", 0.732, 0.5099, 0.6595], ["Lu", 0.2484, 0.5898, 0.5267], ["O", 0.1592, 0.708, 0.5721], ["O", 0.5436, 0.6225, 0.7566], ["O", 0.7539, 0.8661, 0.5426], ["Lu", 0.3275, 0.924, 0.4816], ["O", 0.8732, 0.6819, 0.4544], ["Lu", 0.9742, 0.7273, 0.7865], ["O", 0.3714, 0.8064, 0.2717], ["O", 0.2985, 0.6244, 0.3741], ["Lu", 0.9104, 0.2267, 0.5227], ["O", 0.4638, 0.8275, 0.8363], ["Al", 0.4064, 0.7925, 0.3999], ["O", 0.3949, 0.3297, 0.8308], ["O", 0.7952, 0.2632, 0.7208], ["Lu", 0.1679, 0.9229, 0.5809], ["O", 0.8773, 0.053, 0.3208], ["O", 0.0196, 0.4455, 0.5096], ["O", 0.1443, 0.9403, 0.4869], ["O", 0.1437, 0.9843, 0.3402], ["Lu", 0.062, 0.7971, 0.4027], ["O", 0.2405, 0.2326, 0.404], ["O", 0.9773, 0.935, 0.779], ["O", 0.6699, 0.6366, 0.6191], ["O", 0.4325, 0.6726, 0.577], ["O", 0.0218, 0.1283, 0.4903], ["Lu", 0.5767, 0.476, 0.7956], ["O", 0.6025, 0.3683, 0.7299], ["Lu", 0.3683, 0.1364, 0.3781], ["Lu", 0.565, 0.0057, 0.3017], ["Lu", 0.9083, 0.6007, 0.2817], ["Lu", 0.0126, 0.1527, 0.3945], ["O", 0.5, 0.1029, 0.6928], ["Lu", 0.213, 0.3473, 0.847], ["Lu", 0.6205, 0.3066, 0.2983], ["O", 0.3608, 0.3997, 0.6617], ["O", 0.7299, 0.3865, 0.4812], ["O", 0.3236, 0.902, 0.3891], ["Lu", 0.3502, 0.5571, 0.7071], ["O", 0.094, 0.693, 0.3323], ["Lu", 0.797, 0.0778, 0.6698], ["Lu", 0.2954, 0.083, 0.8153], ["Lu", 0.2571, 0.6973, 0.8109], ["O", 0.424, 0.7953, 0.474], ["O", 0.9247, 0.2059, 0.606], ["O", 0.5371, 0.1496, 0.8044], ["O", 0.0156, 0.4823, 0.2532], ["O", 0.4573, 0.137, 0.4593], ["O", 0.3552, 0.4938, 0.2861], ["Lu", 0.3894, 0.2196, 0.6721], ["O", 0.5562, 0.3431, 0.6126], ["O", 0.8855, 0.5145, 0.6094], ["O", 0.2519, 0.1137, 0.7381], ["O", 0.0055, 0.2282, 0.816], ["Lu", 0.9473, 0.5919, 0.5242], ["Lu", 0.5763, 0.826, 0.7725], ["O", 0.8689, 0.9273, 0.6532], ["Lu", 0.4093, 0.9113, 0.6561], ["Lu", 0.6873, 0.5024, 0.4168], ["O", 0.1854, 0.8502, 0.8179], ["O", 0.2209, 0.5414, 0.8794], ["O", 0.2451, 0.4531, 0.4536], ["Lu", 0.0132, 0.3735, 0.7489], ["O", 0.5917, 0.1548, 0.3622], ["O", 0.0896, 0.3627, 0.343], ["O", 0.8416, 0.7607, 0.3062], ["Al", 0.6256, 0.2187, 0.7391], ["Lu", 0.5773, 0.886, 0.5463], ["O", 0.9078, 0.9242, 0.409], ["O", 0.1867, 0.8651, 0.6634], ["O", 0.1272, 0.6813, 0.4559], ["Lu", 0.9413, 0.2639, 0.2755], ["Lu", 0.6918, 0.2017, 0.4355], ["O", 0.0492, 0.5843, 0.7628], ["Lu", 0.2198, 0.5885, 0.2925], ["Lu", 0.0815, 0.4794, 0.4173], ["Al", 0.8026, 0.804, 0.6015], ["O", 0.1908, 0.1095, 0.6237], ["Lu", 0.555, 0.2451, 0.5368], ["Lu", 0.2477, 0.2786, 0.4908], ["O", 0.9443, 0.7937, 0.5694], ["O", 0.7836, 0.5919, 0.8358], ["O", 0.5033, 0.3557, 0.3602], ["Al", 0.9421, 0.0765, 0.7751], ["Lu", 0.0647, 0.6316, 0.6589], ["O", 0.3948, 0.0041, 0.5669], ["O", 0.7947, 0.4687, 0.3495], ["O", 0.68, 0.1088, 0.5141], ["Lu", 0.2445, 0.8918, 0.2901], ["H", 0.4337, 0.515, 0.2628], ["H", 0.6762, 0.4856, 0.2023], ["H", 0.0747, 0.8292, 0.195], ["H", 0.1249, 0.2092, 0.2095], ["H", 0.7952, 0.5762, 0.8736], ["H", 0.268, 0.5899, 0.9123], ["H", 0.0717, 0.0532, 0.876], ["H", 0.5505, 0.0775, 0.8216]]}, "definitions": "The barrier for holes is the channel's valence edge less the insulator's, and that for electrons is the insulator's conduction edge less the channel's. By our own rule, the glass's valence edge passes over one filled level for every 20 anions, which in oxides usually puts it 0.2 to 0.7 eV under the highest, and with nitrogen can put it further. Its conduction edge passes over up to as many empty levels that are spread over fewer than ten atoms.", "run_times": ["r²SCAN and HSE06 on the channel in our DFT code, 2 runs (3 to 12 atoms): 8 to 30 s each on 16 vCPUs (AMD EPYC, Intel Xeon).", "melt, quench and vibrations of the glass with PET-MAD, 6 runs (100 atoms): 1,459 to 2,030 s each on 4 vCPUs (AMD EPYC, Intel Xeon).", "r²SCAN relaxation of the glass in our DFT code, 6 runs (100 atoms): 178 to 624 s each on 16 vCPUs (AMD EPYC, Intel Xeon).", "levels of the glass in our DFT code, once with HSE06 and twice with dielectric-dependent PBE0, 6 runs (100 atoms): 453 to 827 s each on 16 vCPUs (AMD EPYC, Intel Xeon).", "melt and quench of the film with PET-MAD, 16 runs (122 atoms): 729 to 2,105 s each on 4 vCPUs (AMD EPYC, Intel Xeon).", "relaxation of the sheet on the film with PET-MAD and D3, 16 runs (158 atoms): 280 to 616 s each on 4 vCPUs (AMD EPYC, Intel Xeon).", "r²SCAN+rVV10 relaxation of the stack in our DFT code, 16 runs (158 atoms): 95 to 241 s each on 16 vCPUs (AMD EPYC, Intel Xeon)."]}